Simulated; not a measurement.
{"formula": "CoAl2O4", "space_group": "Fd-3m", "property": "dielectric response", "method": {"name": "PBEsol+U (U = 3.32 eV on Co) perturbation theory, at 0 K, in its magnetic order", "program": "dft", "known_error": "In our tests of PBEsol on magnetic insulators, nearly all with a U, the electronic permittivity was typically 17% above the measured one (17 crystals, whose mean errors ran from 5 to 40%), and the static one typically 15% off, mostly too high, and at worst by about 43% (19, many measured at room temperature)."}, "notes": ["The indices and the reflectance, at normal incidence, hold well below the gap and above the vibrations, and the polarisability is by Clausius and Mossotti's relation.", "Tensors have x along a and y in the plane of a and b, and a Born tensor is that of the atom at its site's listed position, with a row for each direction of the field.", "The listed frequencies are harmonic, at Γ and transverse, with each degenerate set given once. Stability away from Γ wasn't calculated.", "The remaining notes are on the crystal's structure and ground state.", "In our tests on oxides, the gap in r²SCAN with a U missed measured ones by 0.5 eV on average, and was about as often too wide as too narrow.", "r²SCAN+U can choose the wrong magnetic order, or give one to a crystal that really has none."], "values": {"static_permittivity": 9.29, "electronic_permittivity": 3.72, "ionic_permittivity": 5.57, "refractive_index": 1.93, "principal_refractive_indices": [1.929, 1.929, 1.929], "birefringence": 0.0, "reflectance_below_the_gap": 0.101, "electronic_polarisability_Å3_per_formula_unit": 7.56, "static_permittivity_tensor": [[9.29, 0, 0], [0, 9.29, 0], [0, 0, 9.29]], "electronic_permittivity_tensor": [[3.72, 0, 0], [0, 3.72, 0], [0, 0, 3.72]], "born_charges_e": [{"site": "Co", "mean": 2.06}, {"site": "Al", "mean": 3.02, "tensor": [[3.02, 0.03, 0.03], [0.03, 3.02, 0.03], [0.03, 0.03, 3.02]]}, {"site": "O", "mean": -2.02, "tensor": [[-2.02, -0.19, -0.19], [-0.19, -2.02, -0.19], [-0.19, -0.19, -2.02]]}], "infrared_active_frequencies_cm-1": [230, 477, 534, 627], "permittivity_that_each_adds": [0.57, 3.74, 0.52, 0.74], "other_optical_frequencies_cm-1": [199, 243, 348, 383, 405, 457, 500, 576, 632, 650, 747, 758], "highest_polar_longitudinal_frequency_cm-1": 800}, "measured": ["The measured highest Raman-active phonon that isn't an LO mode is 755 cm⁻¹, at room temperature, by Raman spectroscopy, on a single crystal (D’Ippolito et al., Journal of Raman Spectroscopy, 2015).", "The measured static permittivity is 9.34, by microwave dielectric measurement, on a ceramic (Ding et al., Journal of Materials Science Materials in Electronics, 2021).", "A measured frequency includes anharmonicity, which a harmonic one leaves out, and a mode that the measurement doesn't see can lie higher.", "A static permittivity can change greatly with temperature where a phonon is soft.", "Measured: highest zone-centre phonon 751 cm⁻¹ (powder, Raman).", "Measured: refractive index 1.78 (at 589 nm).", "Measured: refractive index 1.74 (pigment, visible light).", "Measured: refractive index 1.74 (spinel, at 589 nm)."], "structure": {"origin_choice": 2, "cell": {"a": 8.107}, "sites": [["Co", "8a", 0.125, 0.125, 0.125], ["Al", "16d", 0.5, 0.5, 0.5], ["O", "32e", 0.2647, 0.2647, 0.2647]], "relaxed_in": "r²SCAN+U (U = 2.3 eV on Co)", "starting_structure": "a calculated one from the Materials Project"}, "ground_state": {"method": "r²SCAN+U", "program": "dft", "energy_above_hull_meV_per_atom": 0, "magnetic_order": "antiferromagnetic"}, "notes_on_the_results": {"notes": ["Perturbation theory here doesn't take r²SCAN+U with spin, so the crystal was relaxed again in PBEsol+U, with a U of 3.32 eV on Co. These results are for that crystal, and the structure that is given is the one from which it began. The new cell is the same size, and its gap on the k-mesh is 3.33 eV.", "Of the 5.57 that the ions add to the mean permittivity, 3.74 comes from the vibration at 477 cm⁻¹ (kinetic energy 58% Al and 38% O), 0.74 from that at 627 cm⁻¹ (62% O and 37% Al) and 0.57 from that at 230 cm⁻¹ (54% Co, 23% Al and 23% O). The polar vibrations' mean frequency, weighted by what each adds and taken over inverse squares, is 424 cm⁻¹.", "The lowest optical vibration's kinetic energy is 91% Co, and the highest one's 100% O.", "The structure's symmetry forbids piezoelectricity."]}, "run_times": {"this_property": ["PBEsol+U single point, 5 runs (14 atoms, spin-polarised): from 3 s (4×4×4 k-mesh, light settings) to 7 s (7×7×7 k-mesh) on 4 vCPUs (AMD EPYC), summing to 21 s.", "PBEsol+U search for the lowest filling of the orbitals, 2 runs (14 atoms, 16 k-points, spin-polarised, light settings): 2 to 3 s each on 4 vCPUs (AMD EPYC).", "PBEsol+U relaxation (14 atoms, 4×4×4 k-mesh, spin-polarised, 4 steps): 18 s on 4 vCPUs (AMD EPYC).", "PBEsol+U single point with band energies, 3 runs (14 atoms, 7×7×7 k-mesh, spin-polarised): from 9 s (bands at 13 k-points) to 12 s (bands at 34 k-points) on 4 vCPUs (AMD EPYC), summing to 31 s.", "PBEsol+U DFPT Γ-point phonons, permittivity and Born charges with their ground state (14 atoms, 4×4×4 k-mesh, 4×4×4 k-mesh for the field's response in a reduced basis, spin-polarised): 47 s on 16 vCPUs (AMD EPYC).", "Together these used 18 vCPU-minutes."]}}